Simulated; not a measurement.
{"formula": "SrIn2S4", "space_group": "Fddd", "property": "point defect", "of": {"defect": "In on S's site", "site": ["S", "32h", 0.0182, -0.0014, 0.6628]}, "method": {"name": "HSE06 supercell at one k-point, with the atoms held where r²SCAN+rVV10 left them after a search in PBEsol, and corrected for its size", "program": "VASP 6.6.1, with our DFT code for the band gap and the permittivities, and pydefect 0.10.1 for the correction"}, "notes": ["Charges from +3 to −3 were calculated, in a supercell of 56 atoms whose images lie 12.3 Å apart. There, at one mean-value k-point, away from Γ, VASP relaxed 24 defect structures with PBEsol, and then, with r²SCAN+rVV10, the best at each charge that the defect held. A relaxation stops, often at its first step in the second functional, once it is predicted to gain under 4 meV more in the first or 8 meV in the second, and that gain is counted. One that runs out of steps may have up to 50 meV left. The size correction (after Kumagai and Oba) uses a static permittivity of 8.1 to 10.9 by axis. Of three sites it is on the one that is lowest at a charge of −3, by 0.17 and 0.51 eV in PBEsol. Its other charges were started only there, and on another site its levels may differ. Of the four sites that S has, only three were calculated.", "The remaining notes are on the crystal's structure and ground state.", "The gap in r²SCAN+rVV10 is typically 20 to 30% too narrow, by our tests."], "caution": "Some of these results are doubtful; see the notes after them.", "values": {"host_band_gap_eV": 3.22, "stable_charges": [3, 1, 0, -1], "further_charges_may_be_stable": true, "transition_levels": [{"charges": "+3/+1", "above_valence_band_eV": 1.25, "below_conduction_band_eV": 1.97}, {"charges": "+1/0", "above_valence_band_eV": 2.46, "below_conduction_band_eV": 0.76}, {"charges": "0/-1", "above_valence_band_eV": 2.56, "below_conduction_band_eV": 0.66}]}, "structure": {"origin_choice": 2, "cell": {"a": 13.066, "b": 20.901, "c": 21.098}, "sites": [["Sr", "8a", 0.125, 0.125, 0.125], ["Sr", "8b", 0.125, 0.125, 0.625], ["Sr", "16f", 0.125, 0.3717, 0.125], ["In", "32h", 0.0911, 0, 0.9464], ["In", "32h", 0.1242, 0.2507, 0.488], ["S", "32h", -0.0011, 0.0895, 0.9997], ["S", "32h", 0.006, 0.0016, 0.1565], ["S", "32h", 0.0014, 0.0888, 0.5], ["S", "32h", 0.0182, -0.0014, 0.6628]], "relaxed_in": "r²SCAN+rVV10", "starting_structure": "a measured one from the Crystallography Open Database"}, "ground_state": {"method": "r²SCAN+rVV10", "program": "our DFT code", "energy_above_hull_meV_per_atom": 0, "magnetic_order": "none"}, "notes_on_the_results": {"notes": ["VASP then ran HSE06 on seven of the defect's structures and on the perfect cell, with the atoms held. Those are the states that were stable in r²SCAN or might become so, and the hybrid hasn't tested any other charge. The valence-band top is the perfect cell's highest level, moved by r²SCAN's step from its k-point to the true top, and the gap of 3.2 eV is HSE06's by our DFT code.", "As the Fermi level rises through the gap, the defect's charge seems to go from +3 to +1, then 0, then −1. (+3/+1) lies 1.25 eV above the valence-band top and 1.97 eV below the conduction-band bottom. It takes more than one electron at once, but there the charge +2 lies 0.08 eV higher, so near that a negative U isn't shown. (+1/0) lies 2.46 eV above the valence-band top and 0.76 eV below the conduction-band bottom. (0/−1) lies 2.56 eV above the valence-band top and 0.66 eV below the conduction-band bottom.", "Counting from the valence-band top, the study from r²SCAN+rVV10's energies, in the same gap, has (+3/+2) at 1.24 eV; (+2/+1) at 1.25 eV; (+1/0) at 2.35 eV; (0/−1) at 2.45 eV; (−1/−3) at 3.15 eV.", "At a charge of −1, it has 3 In at 2.68 to 3.07 Å and 1 Sr at 3.12 Å, where S had 2 In at 2.42 to 2.51 Å and 2 Sr at 3.10 Å (of which 1 Sr is now 3.85 Å away), and lies 0.8 Å off the site. At a charge of 0, with one unpaired electron and 47% of the atoms' spin on one In, it has 3 In at 2.68 to 3.34 Å, 2 S at 2.80 to 3.24 Å and 2 Sr at 3.29 to 3.53 Å, where S had 2 In at 2.42 to 2.51 Å, 2 Sr at 3.10 Å and 1 S at 3.21 Å, and lies 0.4 Å off the site, and one S atom has moved 0.9 Å towards the defect's site. At a charge of +1, it has 4 In at 2.70 to 3.42 Å, 2 S at 2.76 Å and 2 Sr at 3.51 to 3.55 Å, where S had 2 In at 2.42 to 2.51 Å and 2 Sr at 3.10 Å, and lies 0.5 Å off the site, and 2 S atoms have moved 0.8 Å towards the defect's site. At a charge of +3, it has 3 S at 2.53 to 2.75 Å and 2 In at 2.79 to 3.07 Å, where S had 2 In at 2.42 to 2.51 Å and 2 Sr at 3.10 Å (of which 2 Sr are now 3.48 to 4.53 Å away), and lies 1.7 Å off the site, and one In atom has moved 1.4 Å away from the defect's site.", "No charge more positive than +3 was calculated, though it may reach one, so a level may be missing. Only the nearest neighbours are listed, so longer bonds may be left out.", "The study in r²SCAN has these doubts, which the hybrid hasn't tested. A separate search, for the crystal's doping limits, found this defect lower, with a formation energy at the valence-band top of −2.35 eV at a charge of +3, −1.33 eV at +2 and −0.09 eV at +1, though perhaps on another site. So a stable charge or a level may be missing or wrong here.", "The charge 0 is stable by only 0.05 eV, which is within this method's error, so it may not be stable at all. HSE06 often makes so wide a gap too narrow, by a few tenths of an eV or, in the widest, by over 2 eV, so levels may lie further from one edge or both than is given, and one just inside the true gap may be missed."], "on_the_method": {"known_error": "This sort of defect wasn't checked systematically, but donors' levels deeper than 0.1 eV were 0.3 eV from measured ones on average, and anion vacancies' 0.5 eV."}}, "run_times": {"this_property": ["Our DFT code, r²SCAN single point, 2 runs (56 atoms): 15 s (2×2×2 k-mesh) and 24 s (3×3×3 k-mesh) on 16 vCPUs (AMD EPYC).", "Our DFT code, r²SCAN single point with band energies, 2 runs (56 atoms, 2×2×2 k-mesh): 33 s (bands at 11 k-points) and 68 s (bands at 36 k-points) on 16 vCPUs (AMD EPYC).", "Our DFT code, HSE06 single point with band energies (56 atoms, 4 k-points, bands at 2 k-points): 4.2 min on 32 vCPUs (AMD EPYC).", "Our DFT code, r²SCAN single point with band energies (56 atoms, 3×3×3 k-mesh, bands at 4 k-points): 26 s on 16 vCPUs (AMD EPYC).", "Our DFT code, r²SCAN DFPT Γ-point phonons, permittivity and Born charges with their ground state (56 atoms, 16 k-points, further k-points of its own for the field's response): 10 min on 16 vCPUs (AMD EPYC).", "pydefect, finite-size charge corrections, 33 runs: 2 to 4 s each on 4 vCPUs, summing to 80 s.", "Its runs, timed or not, include those on the perfect crystal, and the semilocal search for the defect's structures."]}}